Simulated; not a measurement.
{"formula": "KCl", "space_group": "Fm-3m", "property": "the elastic constants, and the bulk, shear and Young's moduli", "method": {"name": "small strains, starting from the crystal as relaxed in vdW-DF-cx", "program": "VASP 6.6.1", "run_in": "vdW-DF-cx", "as_run": ["VASP strained the relaxed crystal, in vdW-DF-cx."], "in_general": "The cell is strained slightly along each independent direction, its atoms are relaxed, and the elastic constants are read from the stresses, in the ground state's own method and magnetic order. The moduli are Hill's means for a dense polycrystal at 0 K. They say how a perfect crystal gives at first, and nothing of when it yields or breaks. Our DFT code, VASP or ABINIT gives the forces and stresses, and our own scripts fit the constants to them. Outside our DFT code they also relax the atoms, and they correct VASP's stress for its cutoff."}, "notes": ["VASP strained the relaxed crystal, in vdW-DF-cx."], "caution": "Some of these results are doubtful; see the notes after them.", "values": {"bulk_modulus_in_GPa": 17, "shear_modulus_in_GPa": 10, "Young's_modulus_in_GPa": 24}, "structure": {"cell": {"a": 6.293}, "sites": [["K", "4a", 0, 0, 0], ["Cl", "4b", 0.5, 0.5, 0.5]], "relaxed_in": "vdW-DF-cx", "starting_structure": "a measured one from the Crystallography Open Database"}, "notes_on_the_results": {"notes": ["Elastic constants in GPa (atoms relaxed under strains of about 1%): C₁₁ = 42.2, C₁₂ = 4.3, C₄₄ = 6.0.", "A polycrystal, by Hill's mean: bulk modulus 16.9 GPa, shear modulus 9.7 GPa, Young's modulus 24.5 GPa, Poisson's ratio 0.26. The crystal is so anisotropic that the mean is only a rough guide, since Reuss's and Voigt's bounds put the shear modulus between 8.3 and 11.2 GPa."]}, "run_times": {"this_calculation": ["The learned potential PET-OMat, finite-difference Hessian to precondition DFT's relaxation, 2 runs (2 atoms): 1 s each on 4 vCPUs (AMD EPYC).", "VASP, vdW-DF-cx relaxation in a fixed cell for the elastic constants, 2 runs (2 atoms, 7×7×7 k-mesh, 1 step): 16 to 22 s each on 16 vCPUs (AMD EPYC).", "Together these used 10 vCPU-minutes."]}}